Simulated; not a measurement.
{"formula": "RbPt3", "space_group": "Pmmn", "property": "relaxed structure and formation energy", "method": {"name": "r²SCAN", "program": "our DFT code", "known_error": "On alloys and other crystals with few anions or none in our tests, it missed measured formation enthalpies by 0.05 eV per atom and volumes by 1.5% on average. Its competing phases and elements may have used any of our builds. Put on one zero, their energies agreed within 0.13 meV per atom in nine of ten, but about one magnetic run in fifty ended in another state."}, "notes": ["The values with spin–orbit coupling rest on a further run, with no atom moved. All the others leave it out. In our tests on six compounds, our DFT code and VASP differed by 0.01 eV per atom on average in the coupling's effect on the formation energy.", "The hull is built from a list of measured and predicted phases of these elements, in the same method. Most of those were relaxed by a learned potential and then loosely by DFT, which in a few left the potential's cell as it was.", "In our tests the cohesive energies of 22 transition metals missed by 0.4 eV per atom on average, and a compound carries its elements' errors in proportion.", "The states at the Fermi level are averaged over about 0.1 eV.", "A label such as Pt1 counts that element's sites, in the structure's order.", "The formation energy is relative to bcc Rb and fcc Pt.", "Our list of phases has no other structure of this formula, so none was compared."], "caution": "Some of these results are doubtful; see the notes after them.", "values": {"formation_energy_eV_per_atom": -0.173, "energy_above_hull_meV_per_atom": 37, "cohesive_energy_eV_per_atom": 4.62, "band_gap_eV": 0.0, "states_at_fermi_level_per_eV_per_atom": 0.57, "unenhanced_sommerfeld_coefficient_mJ_per_K2_per_mol_of_atoms": 1.34, "density_g_per_cm3": 10.31, "volume_Å3_per_atom": 27.0, "magnetic_order": "none", "formation_energy_with_spin_orbit_eV_per_atom": -0.145, "band_gap_with_spin_orbit_eV": 0.0, "states_at_fermi_level_with_spin_orbit_per_eV_per_atom": 0.73, "dimensions_of_bonding": 3, "is_polar": false, "nearest_neighbours_Å": {"Pt–Pt": 2.6, "Rb–Pt": 3.33}, "neighbours": {"Rb": "12 Pt at 3.33 to 4.17 Å", "Pt1": "6 Pt (2 at 2.60 and 4 at 2.61 Å) and 4 Rb (2 at 3.69 and 2 at 3.97 Å)", "Pt2": "6 Pt at 2.60 to 2.65 Å and 4 Rb (1 at 3.33, 1 at 3.41 and 2 at 4.17 Å)"}, "lowest_mixture_of_other_formulas": [{"formula": "Rb2Pt5", "space_group": "C2/m", "share_of_atoms": 0.875, "formation_energy_eV_per_atom": -0.24, "structure_is_by_analogy": true}, {"formula": "Pt", "share_of_atoms": 0.125}], "energy_above_that_mixture_meV_per_atom": 37}, "structure": {"origin_choice": 2, "cell": {"a": 4.492, "b": 7.753, "c": 6.202}, "sites": [["Rb", "2a", 0.25, 0.25, 0.0583], ["Pt", "2b", 0.25, 0.75, 0.4688], ["Pt", "4e", 0.25, 0.0793, 0.5514]], "relaxed_in": "r²SCAN", "before_relaxation": {"source": "a calculated one from the Alexandria database", "space_group": "Pmmn", "origin_choice": 2, "cell": {"a": 4.544, "b": 7.838, "c": 6.263}, "sites": [["Rb", "2a", 0.25, 0.25, 0.0535], ["Pt", "2b", 0.25, 0.75, 0.4758], ["Pt", "4e", 0.25, 0.0807, 0.5473]]}}, "notes_on_the_results": {"notes": ["DFT reaches this structure both by itself and after a learned potential has taken the relaxation's first steps. No distortion of lower symmetry was looked for, except any that an order of spins or orbitals brings, so the crystal may be unstable against one.", "No lower state came from starting with parallel spins.", "Spin–orbit coupling's change in the states at the Fermi level is so large that it may come from a sharp peak in the density of states, and is then unreliable."]}, "run_times": {"relaxation_and_ground_state": ["The learned potential PET-MAD, first guess at the structure, which DFT may not use (8 atoms): 15 s on 4 vCPUs (AMD EPYC).", "Our DFT code, r²SCAN single point, 6 runs (8 atoms): from 12 s (54 k-points, spin-polarised) to 29 s (420 k-points) on 4 vCPUs (Intel Xeon), summing to 1.9 min.", "Our DFT code, r²SCAN relaxation, 2 runs (8 atoms): 14 s (200 k-points, 7 steps) and 21 s (420 k-points, 6 steps) on 16 vCPUs (Intel Xeon).", "Our DFT code, r²SCAN relaxation (8 atoms, 72 k-points, 5 steps): 15 s on 4 vCPUs (Intel Xeon).", "Our DFT code, r²SCAN single point with band energies (8 atoms, 200 k-points, bands at 180 k-points): 7 s on 16 vCPUs (Intel Xeon).", "Our DFT code, r²SCAN single point with density of states (8 atoms, 108 k-points, 864-point k-mesh for the density of states): 13 s on 16 vCPUs (Intel Xeon).", "Our DFT code, r²SCAN+SOC single point with density of states (8 atoms, 108 k-points, 864-point k-mesh for the density of states): 33 s on 16 vCPUs (Intel Xeon).", "Together these used 33 vCPU-minutes."]}}